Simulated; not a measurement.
{"formula": "Sc4SbAsTe2", "space_group": "P2/m", "property": "Mössbauer parameters", "of": {"nucleus": "121Sb"}, "method": {"name": "r²SCAN", "program": "dft", "known_error": "In our tests its isomer shifts missed 16 measured ones by 0.5 mm/s on average, and its quadrupole couplings missed 83 measured ones of various elements, three of them Sb's, by 10% in the median."}, "notes": ["The parameters are for atoms at rest. Velocities are for the γ ray of 37.13 keV. The coupling is eQVzz, for the ground level's tabulated quadrupole moment Q of −543 mb (Stone, IAEA, INDC(NDS)-0833, 2021).", "The isomer shift is against InSb, from the density at the nucleus by a straight line that is fitted to the measured shifts of 16 sites. In our tests that line put InSb itself at +0.47 mm/s, and not at zero. How well it ranks similar crystals hasn't been tested.", "Spin–orbit coupling is left out, which can move the gradients at and beside Sb and Te. In our tests it moved some heavy elements' by next to nothing, and Bi's in Bi₂Se₃ by over half."], "caution": "Some of these results are doubtful; see the notes after them.", "values": {"sites": {"Sb": {"isomer_shift_mm_per_s": 1.55, "quadrupole_coupling_mm_per_s": -0.14, "Vzz_1e21_V_per_m2": 0.31, "asymmetry": 0.71, "Vzz_axis": "at 52° to its shortest bond (to Sc)"}}}, "structure": {"cell": {"a": 7.087, "b": 4.067, "c": 7.134, "beta": 109.21}, "sites": [["Sc", "2m", 0.2734, 0, 0.7801], ["Sc", "2n", 0.2577, 0.5, 0.2278], ["Sb", "1a", 0, 0, 0], ["As", "1e", 0.5, 0.5, 0], ["Te", "1f", 0, 0.5, 0.5], ["Te", "1g", 0.5, 0, 0.5]], "relaxed_in": "r²SCAN", "starting_structure": "a calculated one from the Alexandria database"}, "ground_state": {"method": "r²SCAN", "program": "dft", "energy_above_hull_meV_per_atom": 48, "magnetic_order": "none"}, "notes_on_the_results": {"notes": ["At Sb, a coarser mesh of k-points changes the quadrupole coupling by 0.02 mm/s.", "By Löwdin's projections, Sb's valence shell holds 1.57 s and 4.11 p electrons, of which the p orbital along the axis of Vzz holds 1.38 electrons, and the two across it 1.37 each on average. These counts move charge from anions to cations, so they compare only between sites with like neighbours, and to about 0.03 electron. In our tests an imbalance of under 0.2 electron followed the gradient poorly. In a few test crystals an s electron was worth about −19 mm/s of shift, and a p electron +1."]}, "run_times": {"this_property": ["r²SCAN single point with electric field gradients, 2 runs (8 atoms): 19 s (960 k-points) and 39 s (1,920 k-points) on 16 vCPUs (AMD EPYC).", "r²SCAN single point (8 atoms, 432 k-points): 15 s on 16 vCPUs (AMD EPYC).", "Together these used 19 vCPU-minutes."]}}